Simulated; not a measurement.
{"formula": "Mn2FeCoP2", "space_group": "Pmc2_1", "property": "relaxed structure and formation energy", "method": {"name": "r²SCAN", "program": "dft", "known_error": "On magnetic metals in our tests, it missed measured formation enthalpies by 0.08 eV per atom and volumes by 2% on average. Its competing phases and elements may have used one too. Put on one zero, their energies agreed within 0.13 meV per atom in nine of ten, but about one magnetic run in fifty ended in another state."}, "notes": ["A learned potential took the relaxation's first steps, and DFT finished it. No distortion of lower symmetry was looked for, except any that an order of spins or orbitals brings, so the crystal may be unstable against one.", "The hull is built from a list of measured and predicted phases of these elements, in the same method. Most of those were relaxed by a learned potential and then loosely by DFT, which in a few left the potential's cell as it was.", "In our tests the cohesive energies of 22 transition metals missed by 0.4 eV per atom on average, and a compound carries its elements' errors in proportion.", "The states at the Fermi level are averaged over about 0.1 eV.", "A label such as Mn1 counts that element's sites, in the structure's order.", "Our list of phases has no other structure of this formula, so none was compared.", "The relaxed crystal is itself among the listed phases, one from the Materials Project.", "r²SCAN puts the magnetic metals Cr, Fe and Co too low in energy beside many of their compounds, so one that has been made can seem unstable, most of all where that element is among its competing phases. In our tests, the formation energies of CoSb, Co₂P, Zr₂Co, HfCo₂, FeGe, FeSi and Cr₃Si lay about 0.1 to 0.2 eV per atom above measured ones, but those of Pt's alloys with Cr or Fe (CrPt₃, FePt, FePt₃ and Fe₃Pt) lay about as far below.", "A non-collinear magnetic order, of which none was calculated, may be lower.", "r²SCAN can give a metal moments that are too large, or that the real one lacks, and can choose the wrong order.", "r²SCAN's large moments on Mn made several metals' volumes over 5% too large in our tests."], "caution": "Some of these results are doubtful; see the notes after them.", "structure": {"cell": {"a": 3.569, "b": 6.603, "c": 5.949}, "sites": [["Mn", "2a", 0, 0.0764, 0], ["Mn", "2b", 0.5, 0.4229, 0.0352], ["Fe", "2a", 0, 0.3142, 0.3677], ["Co", "2b", 0.5, 0.1838, 0.6638], ["P", "2a", 0, 0.3719, 0.7387], ["P", "2b", 0.5, 0.1242, 0.2973]], "relaxed_in": "r²SCAN", "before_relaxation": {"source": "a calculated one from the Materials Project", "space_group": "Pmc2_1", "cell": {"a": 3.504, "b": 6.666, "c": 5.803}, "sites": [["Mn", "2a", 0, 0.0795, 0], ["Mn", "2b", 0.5, 0.4208, 0.0569], ["Fe", "2a", 0, 0.312, 0.3836], ["Co", "2b", 0.5, 0.1838, 0.6766], ["P", "2a", 0, 0.3765, 0.7604], ["P", "2b", 0.5, 0.1273, 0.2963]]}}, "values": {"formation_energy_eV_per_atom": -0.577, "energy_above_hull_meV_per_atom": 12, "cohesive_energy_eV_per_atom": 4.35, "band_gap_eV": 0.0, "states_at_fermi_level_per_eV_per_atom": 0.44, "unenhanced_sommerfeld_coefficient_mJ_per_K2_per_mol_of_atoms": 1.03, "density_g_per_cm3": 6.79, "volume_Å3_per_atom": 11.68, "magnetic_order": "antiferromagnetic", "kind_of_order_is_decided_in_this_method": true, "net_moment_μB_per_formula_unit": 0.0, "dimensions_of_bonding": 3, "is_polar": true, "nearest_neighbours_Å": {"Co–P": 2.18, "Fe–P": 2.21, "Mn–P": 2.49}, "neighbours": {"Mn1": "5 P (1 at 2.49 and 4 at 2.53 Å), 4 Co (2 at 2.66 and 2 at 2.77 Å), 2 Fe at 2.69 and 2.70 Å and 2 Mn at 2.91 Å [1 more P at 3.28 Å]", "Mn2": "5 P (1 at 2.51, 2 at 2.53 and 2 at 2.55 Å), 4 Fe (2 at 2.68 and 2 at 2.76 Å), 2 Co at 2.71 and 2.72 Å and 2 Mn at 2.91 Å [1 more P at 3.31 Å]", "Fe": "4 P (1 at 2.21, 2 at 2.22 and 1 at 2.24 Å), 2 Co at 2.65 Å and 6 Mn at 2.68 to 2.76 Å [FeP₄ tetrahedron, angles 101 to 118°]", "Co": "4 P (1 at 2.18 and 3 at 2.22 Å), 2 Fe at 2.65 Å and 6 Mn at 2.66 to 2.77 Å [CoP₄ tetrahedron, angles 101 to 117°]", "P1": "2 Fe at 2.21 and 2.24 Å, 2 Co at 2.22 Å and 5 Mn (1 at 2.49, 2 at 2.53 and 2 at 2.55 Å)", "P2": "2 Co at 2.18 and 2.22 Å, 2 Fe at 2.22 Å and 5 Mn (1 at 2.51 and 4 at 2.53 Å)"}, "shortest_distances_of_other_pairs_Å": {"Fe–Fe": 3.57, "Co–Co": 3.57}, "lowest_mixture_of_other_formulas": [{"formula": "MnCoP", "space_group": "Pnma", "share_of_atoms": 0.5, "formation_energy_eV_per_atom": -0.642, "structure_is_from": "the Materials Project"}, {"formula": "MnFeP", "space_group": "P-62m", "share_of_atoms": 0.5, "formation_energy_eV_per_atom": -0.536, "structure_is_by_analogy": true}], "energy_above_that_mixture_meV_per_atom": 12}, "notes_on_the_results": {"notes": ["Through its 5 P, Mn1 shares edges with 6 Mn, 2 Fe and 4 Co, and corners with 8 Mn (Mn–P–Mn 135 to 140°), 6 Fe and 2 Co. Through its 5 P, Mn2 shares edges with 6 Mn, 4 Fe and 2 Co, and corners with 8 Mn (Mn–P–Mn 135 to 139°), 2 Fe and 6 Co. Through its 4 P, Fe shares edges with 6 Mn and 2 Co, and corners with 8 Mn, 4 Fe (Fe–P–Fe 107 to 120°) and 4 Co. Through its 4 P, Co shares edges with 6 Mn and 2 Fe, and corners with 8 Mn, 4 Fe and 4 Co (Co–P–Co 107 to 122°).", "The formation energy is relative to antiferromagnetic δ-Mn (lower in r²SCAN than its usual form), ferromagnetic bcc Fe, ferromagnetic fcc Co (lower in r²SCAN than its usual form) and black P (measured enthalpies usually start from red P or else from white P, which lies higher).", "Against the structure on which the magnetic orders were first compared, the lowest one's relaxation strains the crystal by up to 1.7% and shifts atoms by up to 0.05 Å."]}, "run_times": {"relaxation_and_ground_state": ["r²SCAN single point, 2 runs (12 atoms, spin-polarised): 59 s (72 k-points) and 5.8 min (320 k-points, light settings) on 4 vCPUs (Intel Xeon 6975P-C).", "r²SCAN single point, 7 runs (spin-polarised, light settings): from 63 s to 4.3 min (both of those: 24 atoms, 160 k-points) on 16 vCPUs (AMD EPYC), summing to 19 min.", "r²SCAN single point, 2 runs (24 atoms, 160 k-points, spin-polarised, light settings): 21 to 85 s each on one H100 GPU.", "r²SCAN relaxation, 4 runs (spin-polarised): from 66 s (12 atoms, 280 k-points, 6 steps) to 5.2 min (24 atoms, 140 k-points, 7 steps) on 4 vCPUs, summing to 12 min.", "r²SCAN relaxation (24 atoms, 140 k-points, spin-polarised, 8 steps): 1.9 min on 16 vCPUs (AMD EPYC).", "r²SCAN single point, 27 runs (spin-polarised): from 29 s (12 atoms, 320 k-points, light settings) to 3.5 min (12 atoms, 660 k-points) on 4 vCPUs, summing to 40 min.", "r²SCAN single point, 4 runs (24 atoms, 160 k-points, spin-polarised, light settings): 16 to 46 s each on 16 vCPUs, summing to 2.2 min.", "r²SCAN single point (24 atoms, 330 k-points, spin-polarised): 4 s on one H100 GPU.", "r²SCAN single point, with its SCF unconverged, 2 runs (24 atoms, 160 k-points, spin-polarised, light settings): 8.4 to 16 min each on 4 vCPUs (Intel Xeon 6975P-C).", "r²SCAN single point with band energies (24 atoms, 330 k-points, bands at 177 k-points, spin-polarised): 82 s on 16 vCPUs (AMD EPYC).", "Together these used 12 vCPU-hours and 1.9 min of an H100."]}}